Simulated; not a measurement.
{"property": "XPS core-level shifts at a defect", "host": "β-Si₃N₄", "formula": "Si3N4", "space_group": "P6_3/m", "defect": "P on a site of Si next to an interstitial H", "symbol": "P_Si–H_i(0)", "charge": 0, "series": ["Core-level shifts of P in β-Si₃N₄", "Core-level shifts of the host's atoms around a guest on a site of Si next to an interstitial H in β-Si₃N₄"], "method": "Every value is calculated by DFT, and not measured, in the plane-wave PAW program VASP 6.6.1. The cell has 168 sites, on a lattice from r²SCAN in our DFT code, with one mean-value k-point, a cutoff of 410 eV and the PAW files H, N, P_GW and Si_GW. The start is the lowest state of this charge in an earlier search of many sites, shapes and spins, in r²SCAN and HSE06. Its relaxation is in the meta-GGA r²SCAN, as a closed shell. That state's bonds, charges and core levels are used to choose at most three atoms, within 5.5 Å of the defect. On that structure, r²SCAN, the screened hybrid HSE06 and the GGA PBEsol give each one's binding energy as the difference of two total energies (ΔSCF), without and with a whole core hole. Its electron leaves the cell, the valence electrons relax, and the atoms and the other core electrons are held. The hole has no spin, and there is no spin–orbit coupling. Such an energy holds a constant of the PAW file, so only its shift is given, from a reference in the same supercell. Our own code aligns each cell with the perfect one by its far atoms' core levels, and takes out the potential of a charged defect's images, as Kumagai and Oba's point charges (Phys. Rev. B 89, 195205) in the crystal's calculated static permittivity. Bader charges are from critic2, with the smooth valence density summed in the whole density's basins, so they can differ from all-electron ones. The warm-ups start from neutral atoms' density, which in a charged cell draws a harmless warning from VASP's mixer (BRMIX).", "definitions": "A positive shift is to a higher binding energy. It's that between two peaks of one sample, with one Fermi level, in the limit of few defects. A defect that moves the Fermi level also moves all the peaks together, which isn't counted. A charged defect's own potential is counted, with no screening by free carriers or by a nearby defect of the other sign. The initial-state part is from the Kohn–Sham core level in the ground state, and the screening part is the rest, which is negative where the electrons screen the hole better than at the reference. The final state is the one that an SCF with a closed shell reached, and there are no satellites, widths or intensities. Few atoms lie beside a dilute defect, so a shift doesn't show that its peak could be seen. A small v is a vacancy.", "lab_check": "This method missed its lab check, whose mark was a mean miss of 25%. On 36 shifts of a host's atom with one or two known bonds changed, r²SCAN's mean miss was 0.63 eV, or 56% of the measured shifts' mean size (59% in HSE06 and 52% in PBEsol). Of the 34 that were measured at 0.3 eV or more, it gave 33 the right sign and 1 almost no shift, but it gave the smaller shift of Si–H in silicon the wrong sign. All are lines of O, C, Si, Ge or As, so no metal's line was checked, and none was measured at a lone defect in a bulk crystal. They are of the same bond at a surface, at an interface or in a film, where its strain, screening and charge differ. Our shift was too large in 13 of the 14 where our defect was charged (mostly O–H), and too small in 15 of the 22 where it was neutral. On 6 shifts between two forms of a guest, mostly in heavily doped or implanted samples, r²SCAN's mean miss was 2.55 eV (89%), with every sign right. Most of that miss is from two shifts in SiO₂ between forms of opposite charge, which it made about 2.5 times too large.", "known_error": "In our tests in r²SCAN, a cell about twice as large moved 35 shifts at 16 charged defects by a mean 0.02 eV (1.5% of their mean size) and at most 0.08, and 12 shifts at 6 neutral ones by a mean 0.04 eV (6%) and at most 0.15, at a deep defect in silicon. A cutoff of 600 eV with harder PAW files for the light elements moved 20 shifts by a mean 0.01 eV (0.7%). Like atoms' core levels in the perfect cells differ by up to 0.04 eV, and mostly by under 0.01, so a shift of under 0.1 eV means little. Searching 61 defects again, with three times the random moves, found a lower state at 7 of their 183 stable charges (4%).", "notes": ["H has no core level.", "In our tests on a few gas molecules, the frozen core of this PAW file for P made P 2p shifts about 8% larger than all-electron ΔSCF's in PySCF."], "lines": [{"line": "P 2p", "atom": "P1", "which": "the defect's own P", "neighbours_in_r²SCAN": "3 N at 1.73 to 1.79 Å", "Bader_charge_in_r²SCAN_e": 1.95, "against": "the line of P_Si(+1) in the same crystal", "shift_eV": {"r²SCAN": -2.76, "HSE06": -2.74, "PBEsol": -2.55}, "agreement_between_methods": "The three methods agree on the sign. They span 0.21 eV, or 8% of their mean size.", "parts_in_r²SCAN_eV": {"initial_state": -2.7, "screening": -0.06}, "alignment_and_images_included_in_r²SCAN_eV": -0.41, "reference_sites_in_r²SCAN": [{"neighbours": "4 N at 1.65 to 1.66 Å", "Bader_charge_e": 3.45}]}, {"line": "N 1s", "atom": "N3", "which": "an N that is bonded to H, and is on or near a site of its own, 1.0 Å from the nearest part of the defect", "neighbours_in_r²SCAN": "1 H at 1.01 Å and 2 Si at 1.69 Å", "Bader_charge_in_r²SCAN_e": -2.01, "against": "the line of N on the same kind of site in the perfect crystal", "shift_eV": {"r²SCAN": -0.13, "HSE06": -0.17, "PBEsol": -0.19}, "shift_from_the_mean_line_of_all_its_sites_eV": {"r²SCAN": -0.43, "HSE06": -0.47, "PBEsol": -0.48}, "agreement_between_methods": "The three methods agree on the sign. They span 0.06 eV, or 37% of their mean size.", "parts_in_r²SCAN_eV": {"initial_state": -0.44, "screening": 0.31}, "alignment_and_images_included_in_r²SCAN_eV": 0.01, "reference_sites_in_r²SCAN": [{"share": 0.75, "neighbours": "3 Si at 1.73 to 1.74 Å", "Bader_charge_e": -2.31, "shift_from_the_mean_eV": 0.1}, {"is_this_atom's": true, "share": 0.25, "neighbours": "3 Si at 1.73 Å", "Bader_charge_e": -2.31, "shift_from_the_mean_eV": -0.3}]}, {"line": "N 1s", "atom": "N6", "which": "of the N at and around the defect, the one with the largest initial-state shift, which is on or near a site of its own, 1.7 Å from the nearest part of the defect", "neighbours_in_r²SCAN": "1 P at 1.73 Å and 2 Si at 1.75 Å", "Bader_charge_in_r²SCAN_e": -2.23, "against": "the line of N on the same kind of site in the perfect crystal", "shift_eV": {"r²SCAN": 0.26, "HSE06": 0.28, "PBEsol": 0.25}, "shift_from_the_mean_line_of_all_its_sites_eV": {"r²SCAN": 0.36, "HSE06": 0.38, "PBEsol": 0.34}, "agreement_between_methods": "The three methods agree on the sign. They span 0.03 eV, or 11% of their mean size.", "parts_in_r²SCAN_eV": {"initial_state": 0.49, "screening": -0.23}, "alignment_and_images_included_in_r²SCAN_eV": 0.01, "reference_sites_in_r²SCAN": [{"is_this_atom's": true, "share": 0.75, "neighbours": "3 Si at 1.73 to 1.74 Å", "Bader_charge_e": -2.31, "shift_from_the_mean_eV": 0.1}, {"share": 0.25, "neighbours": "3 Si at 1.73 Å", "Bader_charge_e": -2.31, "shift_from_the_mean_eV": -0.3}]}], "structure_in_r²SCAN": {"shape": "One P lies between the sites, with 3 N at 1.73 to 1.79 Å. One H lies between the sites, with 1 N at 1.01 Å. A 4-fold site of Si is empty, 1.49 Å from the P and 0.91 Å from the H. Those two atoms are 2.39 Å apart.", "largest_force_eV_per_Å": 0.03, "triplet_above_the_closed_shell_at_this_structure_and_k_point_eV": 3.7, "nearest_and_most_shifted_atoms": {"columns": "atom, x, y and z (Å from the defect's middle), Bader charge (e), and initial-state shift (eV; N 1s, P 2p and Si 2p) from its own site in the perfect crystal, or for one of the defect's own atoms from its reference", "rows": ["P1 1.107 0.671 0.000 +1.95 -2.70", "H2 -0.960 -0.538 0.000 +0.46 –", "N3 -1.901 -0.893 0.001 -2.01 -0.44", "N4 0.842 -0.418 1.390 -2.19 +0.40", "N5 0.841 -0.419 -1.390 -2.19 +0.40", "N6 -0.339 1.626 -0.001 -2.23 +0.49", "Si7 -1.980 -2.583 0.001 +3.09 -0.30", "Si8 -3.162 0.232 -0.001 +3.09 -0.29", "N9 3.169 -0.893 0.000 -2.29 +0.09", "N10 -0.373 -3.237 -0.001 -2.31 -0.02", "Si11 2.338 -1.329 -1.468 +3.08 +0.04", "Si12 2.338 -1.328 1.468 +3.08 +0.04", "Si13 -0.118 -0.095 2.827 +3.08 +0.18", "Si14 -0.118 -0.095 -2.828 +3.08 +0.19", "Si15 -0.388 2.594 1.460 +3.08 +0.05", "Si16 -0.387 2.594 -1.463 +3.08 +0.05"]}, "references": {"P_Si(+1)": "One P lies on a 4-fold site of Si, with 4 N at 1.65 to 1.66 Å."}, "primitive_cell_Å": ["0.0000 0.0000 -2.9061", "3.8027 -6.5865 0.0000", "-7.6055 0.0000 0.0000"], "supercell_matrix": [[0, 2, 1], [0, 1, -1], [-4, -1, 0]], "nearest_image_Å": 13.2}, "run_times": ["r²SCAN relaxation in VASP, with core levels and a triplet's single point, 2 runs (168 to 169 atoms): 458 to 785 s each on 16 vCPUs (AMD EPYC, Intel Xeon).", "r²SCAN relaxation of the perfect cell in VASP, with core levels and Bader charges (168 atoms): 447 s on 16 vCPUs (AMD EPYC).", "r²SCAN single point in VASP, and its Bader charges in critic2, 3 runs (168 to 169 atoms): 173 to 265 s each on 16 vCPUs (AMD EPYC, Intel Xeon).", "r²SCAN single points without a core hole and with each, in VASP, from a semilocal warm-up, 3 runs (168 to 169 atoms): 357 to 1,099 s each on 16 vCPUs (AMD EPYC, Intel Xeon).", "HSE06 single point without a core hole, in VASP, from a semilocal warm-up, 3 runs (168 to 169 atoms): 534 to 705 s each on 16 vCPUs (AMD EPYC, Intel Xeon).", "HSE06 single point with a core hole, in VASP, from a semilocal warm-up, 6 runs (168 to 169 atoms): 758 to 1,247 s each on 16 vCPUs (AMD EPYC, Intel Xeon).", "PBEsol single points without a core hole and with each, in VASP, from a semilocal warm-up, 3 runs (168 to 169 atoms): 196 to 309 s each on 16 vCPUs (AMD EPYC, Intel Xeon).", "PBEsol single point without a core hole, in VASP, from a semilocal warm-up (168 atoms): 168 s on 16 vCPUs (AMD EPYC)."]}